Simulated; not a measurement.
{"reaction": "BMe2(OtBu) → BMe2(OH) + Me2C=CH2", "what": "Loss of an alkene from OtBu in (tert-butoxy)dimethylborane, in the gas", "ligands": {"Me": "methyl", "OtBu": "tert-butoxo", "OH": "hydroxo"}, "about": "Each species is calculated as one uncharged molecule in vacuum, in its lowest form found, whatever its form in a real solid, liquid or vapour. Molecules are chosen to fill series, and some have never been made.", "series": ["Loss of an alkene from OtBu in MMe2(OtBu), in the gas", "Loss of an alkene from X in BMe2X, in the gas", "Loss of an alkene from OtBu in B(OtBu)Z2, in the gas"], "method": {"program": "The DFT code, in Gaussian basis sets, with all electrons and scalar relativity (X2C).", "structures": "Shapes, conformers and spins were searched with the learned potential OrbMol-v2. The lowest few of each spin were then relaxed in PBE0-D3(BJ), which also gave the harmonic vibrations. That used x2c-TZVPPall on C and H, and the energies' basis on other atoms.", "energies": "Single points on those structures, each with a search for lower electronic states, in x2c-TZVPPall (quadruple zeta from K on) with added diffuse functions, and with no counterpoise correction. Open shells are unrestricted, and so is a singlet where that lowers it. Each species has the spin that is lowest in ωB97M-V, which is the main method. ωB97M(2) is a double hybrid.", "CCSD(T)": "On restricted Hartree–Fock orbitals, in x2c-TZVPPall, plus MP2's change on going to x2c-QZVPPall with added diffuse functions. Hf to Hg instead have cc-pwCVTZ-PP and cc-pwCVQZ-PP, with core potentials. The valence is correlated, with any shells just under it, and the rest is frozen. It isn't extrapolated to a complete basis.", "thermal_terms": "An ideal gas at 1 bar, of rigid rotors with PBE0-D3(BJ)'s unscaled harmonic vibrations. The entropy of modes under about 100 cm⁻¹ is damped by Grimme's formula. Only one conformer counts, so entropies and free energies of floppy molecules are rough. All the methods share these terms, and the spin–orbit shift.", "charges_and_bond_orders": "Intrinsic charges and spin populations come from the DFT code's own form of intrinsic atomic orbitals, and bond orders are Wiberg–Mayer indices in similar orbitals.", "spin_orbit_coupling": "Only degenerate radicals' first-order lowering is counted, from their PBE0 orbitals, or for a free atom from the DFT code's built-in PBE atom."}, "check_against_measurements": "This kind of step is unchecked, as the check had no such case. On 16 measured enthalpies of reductive elimination (of H2, CH4, SiH4 or a halogen, mostly from groups 13 and 14), ωB97M-V is off by a mean of 11 kJ/mol (3.7%), and passes the marks that were set beforehand.", "check_of_the_search": "Of 139 random reactions that were searched again, with 2.5 times the effort and other random starts, 0 of 263 species and 2 of 32 saddles came out over 4 kJ/mol lower. The largest fall in a barrier was 41 kJ/mol (13%). The reaction enthalpies moved by a mean of 0.1 kJ/mol (0.04%). That leaves out 1 whose repeat hadn't ended.", "products_less_reactants": {"enthalpy_at_298_K_kJ_per_mol": {"ωB97M-V": 51.0, "PBE0-D3(BJ)": 53.2, "r²SCAN-D4": 50.9, "ωB97M(2)": 52.3, "CCSD(T)": 49.1}, "agreement": "The 5 values agree on its sign. They span 4 kJ/mol, or 8% of ωB97M-V's.", "its_parts_kJ_per_mol": {"ωB97M-V electronic energy": 59.1, "spin–orbit shift": 0.0, "PBE0-D3(BJ) zero-point energy": -10.8, "heating to 298 K": 2.7}, "PBE0-D3(BJ)_entropy_at_298_K_J_per_mol_K": 180, "ωB97M-V_Gibbs_energy_at_1_bar_kJ_per_mol": {"298 K": -3, "500 K": -39, "700 K": -74}, "D3(BJ)_dispersion's_part_of_PBE0's_value_kJ_per_mol": 14.2}, "barrier": {"path": "One step, in the reactant's spin, in which a hydrogen moves from the alkyl group's second carbon to the ligand's donor atom, whose bond to that group breaks. No other mechanism was searched, and one may be faster.", "search": "It's the lowest found in 24 tries with the learned potential OrbMol-v2, refined in PBE0-D3(BJ). Only the potential's own saddle, which lies close by, was followed downhill to both sides.", "check_against_measurements": "This kind of step is unchecked, as the check had no such case. A check on 9 measured activation energies (of β-hydride elimination from alkyls of B, Al and Ga, and of the decay of SiH4, Si2H6 and GeH4) missed its marks, as only 5 gave a saddle in PBE0. With ωB97M-V added for such saddles, 9 of the same cases give one, and ωB97M-V is off by a mean of 10 kJ/mol (6.3%), and most on Si2H6, whose saddle lies under its products. Its changes between like molecules are 83% off, and too few are clear for a verdict.", "from_the_separate_reactants_to_the_saddle_without_tunnelling": {"enthalpy_at_298_K_kJ_per_mol": {"ωB97M-V": 230.3, "PBE0-D3(BJ)": 219.4, "r²SCAN-D4": 200.6, "ωB97M(2)": 232.5, "CCSD(T)": 237.1}, "agreement": "The 5 values agree on its sign. They span 37 kJ/mol, or 16% of ωB97M-V's.", "its_parts_kJ_per_mol": {"ωB97M-V electronic energy": 250.2, "spin–orbit shift": 0.0, "PBE0-D3(BJ) zero-point energy": -22.3, "heating to 298 K": 2.4}, "PBE0-D3(BJ)_entropy_at_298_K_J_per_mol_K": 24, "ωB97M-V_Gibbs_energy_at_1_bar_kJ_per_mol": {"298 K": 223, "500 K": 220, "700 K": 218}, "D3(BJ)_dispersion's_part_of_PBE0's_value_kJ_per_mol": 2.0}, "saddle_in_PBE0-D3(BJ)": {"imaginary_wavenumber_cm⁻¹": 1265, "breaking": [{"bond": "C–H", "length_Å": 1.262, "order": 0.51}, {"bond": "O–C", "length_Å": 2.177, "order": 0.28}], "forming": [{"bond": "O–H", "length_Å": 1.393, "order": 0.28}], "moving_hydrogen's_intrinsic_charge_e": 0.32, "centre's_intrinsic_charge_e": 0.45, "atoms_Å": "B 0.000 0.000 0.000; C -1.144 0.572 -0.949; H -1.325 -0.043 -1.833; H -0.871 1.576 -1.294; H -2.091 0.689 -0.414; C 0.170 0.606 1.458; H -0.677 0.300 2.083; H 0.153 1.700 1.447; H 1.085 0.274 1.952; C 0.452 -3.025 -2.297; C 1.595 -2.100 -2.118; C 1.740 -0.978 -3.075; C 2.638 -2.417 -1.225; O 0.798 -0.972 -0.436; H 0.698 -3.707 -3.122; H 0.284 -3.624 -1.404; H -0.461 -2.493 -2.559; H 0.783 -0.507 -3.292; H 2.139 -1.385 -4.012; H 2.441 -0.231 -2.708; H 2.668 -3.425 -0.826; H 3.601 -1.944 -1.391; H 1.986 -1.699 -0.417"}}, "rates": {"method": "Transition-state theory for this one path, with no tunnelling or recrossing. It's capped where the step or its reverse would outrun the collisions of hard spheres 5 Å across. It's the forward rate alone, in the high-pressure limit, so a small molecule at a reactor's pressure can be far slower, and a surface far faster. The rates aren't checked against measurements, and an error of 10 kJ/mol changes one 8-fold at 300 °C. The methods share their entropies, whose error can be tenfold too, and isn't in the spread.", "200 °C": {"log10_of_the_rate_per_s": {"ωB97M-V": -11.4, "PBE0-D3(BJ)": -10.2, "r²SCAN-D4": -8.1, "ωB97M(2)": -11.6, "CCSD(T)": -12.1}, "spread_across_methods_in_powers_of_ten": 4.0, "in_ωB97M-V": {"set_by": "the saddle", "ΔH_kJ_per_mol": 231, "log10_of_the_prefactor_of_exp(−ΔH/RT)_per_s": 14.1}}, "300 °C": {"log10_of_the_rate_per_s": {"ωB97M-V": -6.9, "PBE0-D3(BJ)": -5.9, "r²SCAN-D4": -4.2, "ωB97M(2)": -7.1, "CCSD(T)": -7.5}, "spread_across_methods_in_powers_of_ten": 3.3, "in_ωB97M-V": {"set_by": "the saddle", "ΔH_kJ_per_mol": 231, "log10_of_the_prefactor_of_exp(−ΔH/RT)_per_s": 14.1}}, "400 °C": {"log10_of_the_rate_per_s": {"ωB97M-V": -3.8, "PBE0-D3(BJ)": -2.9, "r²SCAN-D4": -1.5, "ωB97M(2)": -4.0, "CCSD(T)": -4.3}, "spread_across_methods_in_powers_of_ten": 2.8, "in_ωB97M-V": {"set_by": "the saddle", "ΔH_kJ_per_mol": 231, "log10_of_the_prefactor_of_exp(−ΔH/RT)_per_s": 14.1}}}, "species": [{"species": "BMe2(OtBu)", "name": "(tert-butoxy)dimethylborane", "formula": "C6H15BO", "spin": "singlet", "starts_relaxed": {"by the learned potential": 32, "by DFT, until clearly higher": 1}, "in_PBE0-D3(BJ)": {"bonds_to_the_centre": [{"ligand": "Me", "count": 2, "distances_Å": {"B–C": 1.58}, "bond_order": 0.99, "relaxed_force_constant_N_per_m": 348, "ligand's_intrinsic_charge_e": -0.17}, {"ligand": "OtBu", "count": 1, "distances_Å": {"B–O": 1.357}, "bond_order": 1.23, "relaxed_force_constant_N_per_m": 621, "ligand's_intrinsic_charge_e": -0.15}], "angles_degrees": {"C–B–C": [119], "C–B–O": [115, 126]}, "centre's_charge_e": {"intrinsic": 0.47, "Bader": 2.12}, "dipole_moment_D": 1.43, "highest_filled_level_eV": -7.77, "orbital_gap_eV": 7.54, "zero_point_energy_kJ_per_mol": 536.5, "entropy_at_298_K_J_per_mol_K": 422, "strongest_harmonic_infrared_bands_[cm⁻¹,km/mol]": [[1154, 70], [1228, 114], [1338, 132], [1382, 426], [3141, 113]], "atoms_Å": "B 0.000 0.000 0.000; C -1.104 0.483 -1.022; H -1.356 -0.201 -1.832; H -0.753 1.412 -1.487; H -2.024 0.744 -0.495; C 0.007 0.613 1.451; H -0.836 0.203 2.019; H -0.147 1.695 1.435; H 0.921 0.392 2.003; C 0.177 -2.688 -1.657; C 1.276 -1.663 -1.422; C 1.470 -0.753 -2.625; C 2.582 -2.375 -1.105; O 0.987 -0.899 -0.244; H 0.441 -3.337 -2.494; H 0.049 -3.308 -0.769; H -0.777 -2.213 -1.885; H 0.546 -0.254 -2.914; H 1.820 -1.336 -3.478; H 2.220 0.007 -2.401; H 2.890 -3.006 -1.940; H 3.370 -1.647 -0.907; H 2.464 -3.000 -0.219"}}, {"species": "BMe2(OH)", "name": "hydroxydimethylborane", "formula": "C2H7BO", "spin": "singlet", "starts_relaxed": {"by the learned potential": 24, "by DFT, until clearly higher": 1}, "in_PBE0-D3(BJ)": {"bonds_to_the_centre": [{"ligand": "Me", "count": 2, "distances_Å": {"B–C": 1.569}, "bond_order": 1.0, "relaxed_force_constant_N_per_m": 374, "ligand's_intrinsic_charge_e": -0.15}, {"ligand": "OH", "count": 1, "distances_Å": {"B–O": 1.365}, "bond_order": 1.22, "relaxed_force_constant_N_per_m": 620, "ligand's_intrinsic_charge_e": -0.19}], "angles_degrees": {"C–B–C": [122], "C–B–O": [117, 121]}, "centre's_charge_e": {"intrinsic": 0.5, "Bader": 2.13}, "dipole_moment_D": 1.38, "highest_filled_level_eV": -8.43, "orbital_gap_eV": 8.13, "zero_point_energy_kJ_per_mol": 242.4, "entropy_at_298_K_J_per_mol_K": 312, "strongest_harmonic_infrared_bands_[cm⁻¹,km/mol]": [[612, 69], [994, 97], [1235, 78], [1356, 221], [1367, 208]], "atoms_Å": "B 0.000 0.000 0.000; C 0.692 -0.928 -1.059; H 0.005 -1.689 -1.439; H 1.509 -1.479 -0.580; H 1.110 -0.375 -1.900; C -0.888 -0.577 1.166; H -1.169 0.155 1.928; H -1.814 -0.988 0.748; H -0.393 -1.415 1.666; O 0.201 1.343 -0.131; H -0.232 1.853 0.555"}}, {"species": "Me2C=CH2", "name": "isobutene", "formula": "C4H8", "smiles": "C=C(C)C", "spin": "singlet"}], "run_times": ["search over shapes, conformers and spins, with the learned potential OrbMol-v2, 3 runs (11 to 23 atoms): 18 to 120 s each on 4 vCPUs (AMD EPYC, Intel Xeon).", "PBE0-D3(BJ) relaxations and vibrations, in the DFT code (23 atoms): 147 s on 8 vCPUs (AMD EPYC).", "single points in four functionals, with PBE0's charges and bond orders, in the DFT code, 2 runs (23 atoms): 110 to 130 s each on 8 vCPUs (AMD EPYC).", "PBE0-D3(BJ) relaxations and vibrations, in the DFT code, 2 runs (11 to 12 atoms): 16 to 60 s each on 4 vCPUs (AMD EPYC).", "single points in four functionals, with PBE0's charges and bond orders, in the DFT code, 2 runs (11 to 12 atoms): 47 to 53 s each on 4 vCPUs (AMD EPYC).", "CCSD(T) in a triple-zeta basis, and MP2 in a quadruple-zeta one, in the DFT code, 2 runs (23 atoms): 259 to 275 s each on 32 vCPUs (AMD EPYC).", "CCSD(T) in a triple-zeta basis, and MP2 in a quadruple-zeta one, in the DFT code, 2 runs (11 to 12 atoms): 16 to 28 s each on 8 vCPUs (AMD EPYC).", "search for the saddle point, with the learned potential OrbMol-v2 (23 atoms): 400 s on 4 vCPUs (AMD EPYC).", "PBE0-D3(BJ) saddle search and vibrations, in the DFT code (23 atoms): 82 s on 8 vCPUs (AMD EPYC)."]}